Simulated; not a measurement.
{"property": "core-level binding energies and their shifts (XPS)", "surface": "bare Cu(111)", "species": "Si(nPr)Cl3 (trichloro(propyl)silane), after a reaction on the surface. It is split into C3H7Cl2Si (bonded to the surface's Cu) and Cl (bonded to the surface's Cu). Within the adsorbate 1 Si–Cl bond opened.", "structure_from": "r²SCAN+rVV10 in our DFT code relaxed it, after a search with a learned potential. That search was for the whole adsorbate and met this product on the way, so other products may lie lower, and the barrier to it wasn't calculated. In that functional it lies at -1.55 eV from the clean slab and the free adsorbate.", "series": ["Core levels of the products of the adsorption of Si(nPr)Cl3 on the close-packed faces of bare metals, changing the metal", "Core levels of the products of the adsorption of Si(nPr)Cl3 on the metals, nitrides and oxides that meet in selective deposition, changing the surface"], "slab": "The slab was cut from the bulk crystal, with 4 atomic layers. The lowest 2 are held at the bulk's places. Here its cell has 64 Cu, Si, 3 C, 7 H and 3 Cl in all, on 0.88 nm², which makes 1.14 of the added species per nm².", "definition": "A binding energy is the energy that takes one electron out of that atom's core shell, with the other electrons relaxed and the nuclei held, as in the main line of an X-ray photoelectron spectrum (XPS). It counts from the Fermi level. For a shift from a gas, the clean face's work function is added. A shift is this line less the other, so that a positive one is a higher binding energy. Its initial-state part is the change in the depth of the shell's Kohn–Sham level without a hole, and its final-state part is the rest, which is negative where the hole is better screened. Satellites, multiplets and vibrations are left out.", "method": "Plane-wave PAW DFT in VASP 6.6.1, in r²SCAN, RPBE and PBEsol, all on that one structure, with a cutoff of 450 eV, real-space projectors, Gaussian smearing of 0.15 eV, a shifted 4×4 mesh, and the Coulomb kernel cut off across the vacuum. The PAW files are Cu, Si_GW, C, H and Cl_GW. Each energy is the difference of two self-consistent total energies, with and without the hole (ΔSCF). The hole is spherical and has no spin, and the rest of the core is frozen. The runs have no spin. The electron goes to the Fermi level. Our own classical correction, for a charge and its mirror image with the calculated dipole, takes out the repulsion of the hole's periodic images. Charges are Bader's, from critic2, and count the hole's own. They're only a rough guide to a shift, since a hole makes its atom's basin swell, and the border between two atoms of one element moves easily. So a species' gain of Bader electrons overstates what the hole draws from the slab, most of all where its atom is bonded to the surface. A bond here is a distance within about 0.4 Å of the sum of two covalent radii. For H that is 0.3 Å, so a line's fragment may be named without an H that bridges to the surface.", "scale": "The calculation gives only differences, so each functional is made to match one measured line of each element, which no shift depends on: Si 2p3/2 at 107.1 eV in SiH4 gas (our estimate from the 107.3 eV that Ozaki et al., 2016 give for Si 2p, which we take for the doublet's centre); Cl 2p3/2 at 207.39 eV in HCl gas (as given by Beach, 1985); C 1s at 290.84 eV in CH4 gas (as given by Wang and Chong, 2025); Cu 2p3/2 at 932.7 eV from the Fermi level in copper (as given by the X-Ray Data Booklet).", "known_errors": "Our lab check was on faces of metals, clean and with atoms or small molecules. r²SCAN missed 19 measured shifts of the substrate's own top atoms by 0.07 eV on average, or 20% of their mean size (RPBE by 0.06 eV and PBEsol by 0.06 eV), and by 0.1 at most, and had the right sign in 15 of the 15 of 0.2 eV or more. It missed 34 binding energies by 0.20 eV on average, or 0.05% (RPBE by 0.26 eV and PBEsol by 0.27 eV), and by 0.7 at most. In a change of those from one species or surface to another it missed by 0.29 eV, or 23% of the changes' mean size. That met our own marks. It had no case like this one, with such a species on this sort of substrate, so these values' errors may be larger. On the molecules by which we chose the PAW files, r²SCAN's shifts differed on average from those of all-electron PySCF, whose whole core relaxes, by 0.18 eV for Si (7%; 6 molecules; 0.11 eV in the final-state part alone), 0.09 eV for Cl (3%; 7 molecules; 0.03 eV in the final-state part alone), 0.05 eV for C (1%; 10 molecules; 0.03 eV in the final-state part alone) and 0.09 eV for Cu (16%; 3 molecules; 0.10 eV in the final-state part alone). In tests on Al, Cu or Ru, a line moved by 0.02 eV on average and 0.07 at most with the holes twice as far apart, at the same coverage (6 holes, in PBEsol); by 0.01 eV on average and 0.02 at most with a finer k-mesh (6 holes, in PBEsol); by 0.04 eV on average and 0.14 at most with a cutoff of 600 eV and exact projectors (6 holes, in r²SCAN). At the top of a tall species the holes' distance moved one by 0.11 eV. No thicker slab of a metal was tested. No shift of a surface species from a free molecule was checked against measurements, and such a one also has the error of the face's vacuum level. The lines are for this coverage, and include the field of the species in the other cells. In three PBEsol tests outside metals, a quarter of the coverage moved a line by 0.14 to 0.37 eV, or 14 to 27% of the species' change to the vacuum level. A line also depends on its structure: bonds 0.02 Å shorter moved one molecule's Hf 4f by 0.22 eV.", "substrate": {"about": "Its own lines are of a hole in a supercell of 64 atoms of the bulk crystal, at the slab's calculated lattice. The scales' crystals have lattices of their own, so even a pure metal's line can differ a little from the one that sets its scale.", "binding_energy_eV": {"Cu 2p3/2": {"r²SCAN": 932.8, "RPBE": 932.81, "PBEsol": 932.81}}, "clean_face's_work_function_eV": {"r²SCAN": 4.85, "RPBE": 4.61, "PBEsol": 4.92}, "work_function_with_the_species_in_r²SCAN_eV": 4.64}, "lines": [{"line": "Si 2p3/2", "atom": "Si1", "which_is": "Si in C3H7Cl2Si, bonded to C and 2 Cl, and to 2 Cu of the surface", "atoms_like_it_with_itself": 1, "bond_lengths_ang": {"C": [1.88], "Cl": [2.13, 2.14], "surface Cu": [2.26, 2.79]}, "height_over_the_clean_face's_outermost_heavy_atom_ang": 2.1, "binding_energy_eV": {"r²SCAN": 100.88, "RPBE": 100.87, "PBEsol": 100.9}, "shifts": [{"from": "free Si(nPr)Cl3's Si bonded to C and 3 Cl", "eV": {"r²SCAN": -3.16, "RPBE": -3.19, "PBEsol": -2.94}, "initial-state_part_in_r²SCAN_eV": -0.45, "final-state_part_in_r²SCAN_eV": -2.71}], "in_r²SCAN": {"bader_charge_without_and_with_the_hole_e": [1.97, 1.17], "species'_gain_of_bader_electrons_with_the_hole": 0.96, "correction_for_the_hole's_images_already_included_eV": -0.02}}, {"line": "Cl 2p3/2", "atom": "Cl2", "which_is": "Cl, bonded to 3 Cu of the surface", "atoms_like_it_with_itself": 1, "bond_lengths_ang": {"surface Cu": [2.35, 2.36, 2.39]}, "height_over_the_clean_face's_outermost_heavy_atom_ang": 1.9, "binding_energy_eV": {"r²SCAN": 198.31, "RPBE": 198.36, "PBEsol": 198.38}, "shifts": [{"from": "free Si(nPr)Cl3's Cl bonded to Si", "eV": {"r²SCAN": -2.99, "RPBE": -3.07, "PBEsol": -2.82}, "initial-state_part_in_r²SCAN_eV": 0.18, "final-state_part_in_r²SCAN_eV": -3.17}], "in_r²SCAN": {"bader_charge_without_and_with_the_hole_e": [-0.55, -0.03], "species'_gain_of_bader_electrons_with_the_hole": 0.56, "correction_for_the_hole's_images_already_included_eV": -0.01}}, {"line": "C 1s", "atom": "C3", "which_is": "C in C3H7Cl2Si, bonded to 2 H, C and Si", "atoms_like_it_with_itself": 1, "bond_lengths_ang": {"H": [1.1, 1.1], "C": [1.52], "Si": [1.88]}, "height_over_the_clean_face's_outermost_heavy_atom_ang": 3.3, "binding_energy_eV": {"r²SCAN": 283.85, "RPBE": 283.92, "PBEsol": 283.91}, "shifts": [{"from": "free Si(nPr)Cl3's C bonded to 2 H, C and Si", "eV": {"r²SCAN": -1.9, "RPBE": -2.03, "PBEsol": -1.86}, "initial-state_part_in_r²SCAN_eV": 0.07, "final-state_part_in_r²SCAN_eV": -1.97}], "in_r²SCAN": {"bader_charge_without_and_with_the_hole_e": [-0.68, -1.37], "species'_gain_of_bader_electrons_with_the_hole": 0.62, "correction_for_the_hole's_images_already_included_eV": -0.11}}, {"line": "Cl 2p3/2", "atom": "Cl4", "which_is": "Cl in C3H7Cl2Si, bonded to Si, and to Cu of the surface", "atoms_like_it_with_itself": 1, "bond_lengths_ang": {"Si": [2.14], "surface Cu": [2.66]}, "height_over_the_clean_face's_outermost_heavy_atom_ang": 2.7, "binding_energy_eV": {"r²SCAN": 198.99, "RPBE": 199.0, "PBEsol": 198.96}, "shifts": [{"from": "free Si(nPr)Cl3's Cl bonded to Si", "eV": {"r²SCAN": -2.31, "RPBE": -2.44, "PBEsol": -2.24}, "initial-state_part_in_r²SCAN_eV": 0.3, "final-state_part_in_r²SCAN_eV": -2.61}], "in_r²SCAN": {"bader_charge_without_and_with_the_hole_e": [-0.74, -0.08], "species'_gain_of_bader_electrons_with_the_hole": 0.6, "correction_for_the_hole's_images_already_included_eV": -0.04}}, {"line": "Cl 2p3/2", "atom": "Cl5", "which_is": "Cl in C3H7Cl2Si, bonded to Si", "atoms_like_it_with_itself": 1, "bond_lengths_ang": {"Si": [2.13]}, "height_over_the_clean_face's_outermost_heavy_atom_ang": 2.8, "binding_energy_eV": {"r²SCAN": 198.95, "RPBE": 198.95, "PBEsol": 198.92}, "shifts": [{"from": "free Si(nPr)Cl3's Cl bonded to Si", "eV": {"r²SCAN": -2.35, "RPBE": -2.48, "PBEsol": -2.28}, "initial-state_part_in_r²SCAN_eV": 0.21, "final-state_part_in_r²SCAN_eV": -2.56}], "in_r²SCAN": {"bader_charge_without_and_with_the_hole_e": [-0.74, -0.07], "species'_gain_of_bader_electrons_with_the_hole": 0.6, "correction_for_the_hole's_images_already_included_eV": -0.04}}, {"line": "C 1s", "atom": "C6", "which_is": "C in C3H7Cl2Si, bonded to 2 H and 2 C", "atoms_like_it_with_itself": 1, "bond_lengths_ang": {"H": [1.09, 1.11], "C": [1.52, 1.52]}, "height_over_the_clean_face's_outermost_heavy_atom_ang": 3.2, "binding_energy_eV": {"r²SCAN": 284.32, "RPBE": 284.36, "PBEsol": 284.31}, "shifts": [{"from": "free Si(nPr)Cl3's C bonded to 2 H and 2 C", "eV": {"r²SCAN": -1.85, "RPBE": -1.97, "PBEsol": -1.83}, "initial-state_part_in_r²SCAN_eV": 0.22, "final-state_part_in_r²SCAN_eV": -2.07}], "in_r²SCAN": {"bader_charge_without_and_with_the_hole_e": [0.03, -1.08], "species'_gain_of_bader_electrons_with_the_hole": 0.52, "correction_for_the_hole's_images_already_included_eV": -0.12}}, {"line": "C 1s", "atom": "C7", "which_is": "C in C3H7Cl2Si, bonded to 3 H and C", "atoms_like_it_with_itself": 1, "bond_lengths_ang": {"H": [1.09, 1.09, 1.09], "C": [1.52]}, "height_over_the_clean_face's_outermost_heavy_atom_ang": 4.1, "doubt": "With a hole in every cell the work function is under 2 eV, so the species probably draws too many electrons. In one such test, putting the holes twice as far apart cut those by 30%, and the line by 0.11 eV. The hole draws much of an electron from the slab, although it lies over 4 Å above the surface. That state may be weak in a spectrum, whose main line would then lie higher.", "binding_energy_eV": {"r²SCAN": 284.48, "RPBE": 284.57, "PBEsol": 284.46}, "shifts": [{"from": "free Si(nPr)Cl3's C bonded to 3 H and C", "eV": {"r²SCAN": -1.45, "RPBE": -1.56, "PBEsol": -1.43}, "initial-state_part_in_r²SCAN_eV": 0.08, "final-state_part_in_r²SCAN_eV": -1.53}], "in_r²SCAN": {"bader_charge_without_and_with_the_hole_e": [-0.03, -1.12], "species'_gain_of_bader_electrons_with_the_hole": 0.52, "correction_for_the_hole's_images_already_included_eV": -0.26}}, {"line": "Cu 2p3/2", "atom": "Cu8", "which_is": "surface Cu bonded to 9 Cu, and to Si of the species", "atoms_like_it_with_itself": 1, "bond_lengths_ang": {"Cu": "2.48 to 2.58", "species Si": [2.79]}, "height_over_the_clean_face's_outermost_heavy_atom_ang": 0.0, "binding_energy_eV": {"r²SCAN": 932.62, "RPBE": 932.61, "PBEsol": 932.61}, "shifts": [{"from": "the substrate's own line", "eV": {"r²SCAN": -0.18, "RPBE": -0.2, "PBEsol": -0.2}, "initial-state_part_in_r²SCAN_eV": -0.38, "final-state_part_in_r²SCAN_eV": 0.2}], "in_r²SCAN": {"bader_charge_without_and_with_the_hole_e": [0.06, 0.56], "correction_for_the_hole's_images_already_included_eV": 0.0}}, {"line": "Cu 2p3/2", "atom": "Cu9", "which_is": "surface Cu bonded to 9 Cu, and to Si of the species", "atoms_like_it_with_itself": 1, "bond_lengths_ang": {"Cu": "2.48 to 2.55", "species Si": [2.26]}, "height_over_the_clean_face's_outermost_heavy_atom_ang": 0.0, "binding_energy_eV": {"r²SCAN": 933.23, "RPBE": 933.23, "PBEsol": 933.22}, "shifts": [{"from": "the substrate's own line", "eV": {"r²SCAN": 0.42, "RPBE": 0.42, "PBEsol": 0.41}, "initial-state_part_in_r²SCAN_eV": 0.61, "final-state_part_in_r²SCAN_eV": -0.19}], "in_r²SCAN": {"bader_charge_without_and_with_the_hole_e": [-0.2, 0.34], "correction_for_the_hole's_images_already_included_eV": 0.0}}, {"line": "Cu 2p3/2", "atom": "Cu10", "which_is": "surface Cu bonded to 9 Cu, and to Cl of the species", "atoms_like_it_with_itself": 4, "bond_lengths_ang": {"Cu": "2.50 to 2.59", "species Cl": [2.39]}, "height_over_the_clean_face's_outermost_heavy_atom_ang": 0.0, "binding_energy_eV": {"r²SCAN": 932.58, "RPBE": 932.58, "PBEsol": 932.58}, "shifts": [{"from": "the substrate's own line", "eV": {"r²SCAN": -0.23, "RPBE": -0.23, "PBEsol": -0.23}, "initial-state_part_in_r²SCAN_eV": -0.36, "final-state_part_in_r²SCAN_eV": 0.13}], "in_r²SCAN": {"bader_charge_without_and_with_the_hole_e": [0.13, 0.63], "range_of_the_like_atoms'_initial-state_shifts_from_this_one_eV": [-0.02, 0.05], "correction_for_the_hole's_images_already_included_eV": 0.0}}], "agreement_of_the_functionals": {"shifts_whose_sign_they_agree_on": 10, "shifts_whose_sign_they_disagree_on": 0, "their_mean_span": "0.14 eV, or 8% of the shifts' mean size"}, "clean_face's_top_atoms'_binding_energies_in_r²SCAN_eV": ["Cu bonded to 9 Cu, 0.0 Å deep: 932.48", "Cu bonded to 12 Cu, 2.0 Å deep: 932.77"], "structure": {"about": "In Å, with z along the outward normal. The atoms with lines are numbered, and the rest of the species and the slab's nearest atoms follow.", "cell_ang": [[10.07, 0.0, 0.0], [-5.035, 8.721, 0.0], [0.0, 0.0, 22.0]], "atoms": ["Si1 0.00 0.00 0.00", "Cl2 3.42 -3.07 -0.26", "C3 -1.20 0.76 1.22", "Cl4 1.93 0.72 0.60", "Cl5 0.07 -2.03 0.64", "C6 -1.44 2.26 1.08", "C7 -2.59 2.76 1.95", "Cu8 0.82 -1.64 -2.11", "Cu9 -0.41 0.52 -2.16", "Cu10 2.10 -3.85 -2.09", "H -2.39 2.56 3.01", "H -3.52 2.25 1.68", "H -2.74 3.83 1.82", "H -1.69 2.49 0.02", "H -0.53 2.82 1.29", "H -2.14 0.21 1.08", "H -0.84 0.52 2.23", "Cu -1.66 2.68 -2.15", "Cu 3.39 -1.61 -2.10", "Cu 4.68 -3.84 -2.10", "Cu -1.64 1.25 -4.18", "Cu 0.87 1.25 -4.17", "Cu 2.13 -5.27 -4.15", "Cu 0.88 -3.10 -4.13", "Cu -0.39 -0.93 -4.19", "Cu 2.13 -0.92 -4.12", "Cu 0.85 -6.02 -2.14", "Cu -1.69 -1.65 -2.14", "Cu -2.93 0.53 -2.14", "Cu -0.41 -3.84 -2.14", "Cu 3.39 -3.10 -4.15", "Cu 2.12 0.56 -2.05", "Cu 0.87 2.72 -2.16", "Cu -4.15 -1.63 -2.16", "Cu -1.64 -3.10 -4.17", "Cu -2.91 -0.92 -4.18", "Cu -0.40 3.44 -4.15", "Cu -0.39 -5.29 -4.17"]}, "run_times": ["the ground state of a slab in VASP, in PBEsol and then RPBE and then r²SCAN (78 atoms): 1,562 s on 16 vCPUs (AMD EPYC).", "a core hole of a slab in VASP, in PBEsol and then RPBE and then r²SCAN, 10 runs (78 atoms): 1,450 to 2,800 s each on 16 vCPUs (AMD EPYC, Intel Xeon)."]}